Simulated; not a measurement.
{"formula": "TlAgIrF6", "space_group": "C2", "property": "band gap", "method": {"name": "HSE06, without phonons or spin–orbit coupling", "program": "The DFT code (and the DFT code for the ground state's spin–orbit coupling)", "known_error": "In our one test on a magnet of a 4d or 5d metal HSE06's gap was about 2 eV wider than the measured one, and in 44 magnetic insulators of 3d metals it missed by 0.7 eV on average."}, "notes": ["The least direct gap is taken within one spin.", "Spin–orbit coupling, which is left out, may change this gap.", "HSE06's band edges were sought on its k-mesh, at points where the ground state's bands lie at or near their edges, and where its own levels pointed to a narrower gap. So a place that symmetry doesn't fix is usually taken from those bands, and is only rough.", "An atomic sphere holds only a third to three quarters of a 4d or 5d ion's spin.", "Coordinates of k are in the reciprocal axes of the conventional cell.", "The remaining notes are on the crystal's structure and ground state.", "The magnetic orders were compared without spin–orbit coupling, which is strong on Ir, and can change which is lowest.", "r²SCAN can choose the wrong magnetic order, or give one to a crystal that really has none."], "caution": "The crystal's structure or ground state is in some doubt; see the notes after the results.", "structure": {"cell": {"a": 6.267, "b": 10.039, "c": 5.319, "beta": 90.91}, "sites": [["Tl", "2a", 0, 0, 0], ["Ag", "2b", 0, 0.692, 0.5], ["Ir", "2b", 0, 0.3415, 0.5], ["F", "4c", 0.1371, 0.4815, 0.6919], ["F", "4c", 0.1454, 0.2064, 0.6956], ["F", "4c", 0.2444, 0.8379, 0.7157]], "relaxed_in": "r²SCAN", "starting_structure": "a calculated one from the Alexandria database"}, "values": {"band_gap_eV": 1.96, "gap_type": "indirect", "valence_top_at": "near k = (0.67, 0, 0.23)", "conduction_bottom_at": "zone-boundary point k = (0, 0, 0.5)", "least_direct_gap_eV": 2.04, "least_direct_gap_at": "near k = (0.54, 0.03, 0.09)", "band_gap_with_spin_orbit_eV": null, "sizes_of_the_largest_moments_within_atomic_spheres_μB": {"Ir": 0.54}}, "ground_state": {"method": "r²SCAN", "program": "The DFT code, and the DFT code for spin–orbit coupling, in r²SCAN's locally collinear form", "energy_above_hull_meV_per_atom": 24, "band_gap_eV": 0.46, "band_gap_with_spin_orbit_eV": 0.61, "magnetic_order": "ferromagnetic", "kind_of_order_is_decided_in_this_method": false}, "notes_on_the_results": {"notes": ["Both edges belong to the minority spin.", "HSE06 with spin–orbit coupling isn't set up here for magnets. The change that the coupling makes in r²SCAN would leave a gap of 2.08 eV, but what it does to this partly filled shell there needn't hold in HSE06.", "The remaining notes are on the crystal's structure and ground state.", "The crystal's relaxation began in space group P312 with 9 atoms in the primitive cell, and didn't keep that symmetry.", "The magnetic order is undecided, since the lowest states are too close to rank with confidence.", "Spin–orbit coupling takes the ground state's largest spin moment from 0.51 to 0.05 μB.", "The two runs' gaps are 0.61 eV with the coupling and 0.49 eV without it. The gap with the coupling is given as it stands, so its difference from the ground state's own gap includes the change of PAW data. The spins' common axis was held where it started, and another may be lower in energy.", "With spin–orbit coupling, Ir's spin density can point many ways within each atom, and r²SCAN has no unique form for that. The run with it takes the locally collinear form, which follows the spin's direction at each point. The gap and Ir's spin can depend strongly on that choice, and on the code. The projected form, which is the DFT code's default and takes only the spin along one axis, tends to give narrower gaps, and the multicollinear form wider ones. None is known to be the most accurate."]}, "run_times": {"this_property": ["HSE06 single point with band energies (9 atoms, 48 k-points, bands at 3 k-points, spin-polarised): 1.9 min on 16 vCPUs (Intel Xeon)."]}}